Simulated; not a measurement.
{"formula": "AgIn5Se8", "space_group": "P-42m", "property": "self-trapping of a carrier as a small polaron", "of": {"carrier": "electron"}, "method": {"name": "r²SCAN+rVV10 supercell at one k-point, searched from several distortions in PBEsol, with the carrier's self-interaction avoided by taking its energy from an orbital of the distorted, neutral cell and its forces from a run with a twentieth of it", "program": "VASP 6.6.1, with our DFT code for the permittivities", "known_error": "In 34 cases in oxides and halides, of which only three were free holes, it agreed with measurement on whether a carrier traps itself."}, "notes": ["A starting distortion around a single atom was calculated for In, and for no other element.", "Only a few of the crystal's bonds and sites were distorted, so a trap elsewhere isn't ruled out.", "The remaining notes are on the crystal's structure and ground state.", "A real form can lie above another if it is made at high pressure or temperature. DFT can also misrank two forms, as r²SCAN puts rutile above anatase, and hcp Co above bcc.", "r²SCAN+rVV10 puts Cu's and Ag's filled d levels too high, so such a compound's gap is typically 0.6 to 1.1 eV too narrow, and can close."], "structure": {"cell": {"a": 5.799, "c": 11.761}, "sites": [["Ag", "1a", 0, 0, 0], ["In", "1b", 0.5, 0.5, 0.5], ["In", "4m", 0, 0.5, 0.2453], ["Se", "4n", 0.225, 0.225, 0.3883], ["Se", "4n", 0.2754, 0.2754, 0.8836]], "relaxed_in": "r²SCAN+rVV10", "starting_structure": "a measured one from the Crystallography Open Database"}, "values": {"trapping_energy_eV": 0.0}, "ground_state": {"method": "r²SCAN+rVV10", "program": "our DFT code", "energy_above_hull_meV_per_atom": 6, "magnetic_order": "none"}, "notes_on_the_results": {"notes": ["The supercell has 56 atoms, and its images lie 11.6 Å apart. In that cell, at one mean-value k-point, away from Γ, VASP relaxed three starting distortions with PBEsol, in which none bound the electron, and then the likeliest of them with r²SCAN+rVV10. In r²SCAN+rVV10, at that k-point, the undistorted cell's lowest empty orbital is 64% on Se and 34% on In, counting only what lies within spheres about the atoms, which would miss much of it if it is s-like.", "No self-trapped electron was found. From the likeliest starting structure it spread too far to count as localised in both functionals, even when the forces that it exerts on the atoms were artificially increased. So the trapping energy is given as 0. A large polaron, wider than the cell, isn't ruled out.", "The remaining notes are on the crystal's structure and ground state.", "The crystal lies 6 meV per atom above another structure of this formula, one built by analogy with a form of AgIn₅S₈, in space group F-43m."]}, "run_times": {"this_property": ["Our DFT code, r²SCAN single point, 2 runs (14 atoms): 17 s (32 k-points) and 29 s (100 k-points) on 4 vCPUs (AMD EPYC).", "Our DFT code, r²SCAN single point with band energies (14 atoms, 64 k-points, bands at 59 k-points): 21 s on 16 vCPUs (AMD EPYC).", "Our DFT code, r²SCAN single point with band energies (14 atoms, 64 k-points, bands at 14 k-points): 31 s on 4 vCPUs (AMD EPYC).", "Our DFT code, r²SCAN DFPT Γ-point phonons, permittivity and Born charges with their ground state (14 atoms, 100 k-points, 405-point k-mesh for the density and further k-points of its own for the field's response): 4.1 min on 16 vCPUs (AMD EPYC).", "pydefect, finite-size charge corrections: 3 s on 4 vCPUs (AMD EPYC)."]}}